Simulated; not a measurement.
{"series": "A free film of hexagonal (P-3m1) La2O3 with (0001) faces, 4 layers of cations thick, in a 2×2 cell, at its crystal's own lattice, with n × (HF taken up) on each face of the cell", "what_changes": "the number n", "about": "These values are gathered from the members' own records, and the series may have further members that aren't given here. A pair of members is compared in the methods that have both. The methods disagree on it if two put it in opposite orders, each by more than any stated margin, and it's otherwise too close to tell if one is within that margin. Signs are counted likewise. A percentage is null where the mean size is within the margin. Agreement between methods doesn't show that they're right.", "quantities": [{"quantity": "the film's energy over the compound's usual crystal, against free HF at 0 K, in meV per cation", "methods_and_checks": ["Single points, in VASP unless another code is named, on r²SCAN+rVV10 structures that the learned potential PET-MAD searched, at 0 K with static nuclei. One-shot HSE06 is HSE06's energy and levels on r²SCAN+rVV10's orbitals, without self-consistency. It hasn't been checked against measurements. A search with twice the effort, from another seed, found a lower form, by over 0.02 J/m², in 3 of 34 films with an ending or moved ions that keep their phase. The largest gain was 0.09 J/m², or 8% of their mean surface energy. The records give the forms so found, but a film with no such start may have missed as much."], "members": [{"member": "n = 3", "note": "It has left its phase, as it was cut. DFT relaxed no start in that phase.", "r²SCAN+rVV10": -513.8, "r²SCAN": -577.1, "PBEsol": -512.7, "LDA": -554.4, "one-shot HSE06": -596.7}, {"member": "n = 5", "note": "It has left its phase, as it was cut. DFT relaxed no start in that phase.", "r²SCAN+rVV10": -1039.3, "r²SCAN": -1081.6, "PBEsol": -975.3, "LDA": -1091.0, "one-shot HSE06": -1059.1}], "agreement": {"margin": 3.0, "all methods": {"on_each_member's_sign": {"agree": 2, "disagree": 0}, "on_each_pair's_order": {"agree": 1, "disagree": 0}}, "r²SCAN against r²SCAN+rVV10": {"on_each_member's_sign": {"agree": 2, "disagree": 0}, "on_each_pair's_order": {"agree": 1, "disagree": 0}, "mean_difference": -52.8, "mean_absolute_difference_as_percent_of_the_mean_size": 6.8, "mean_absolute_difference_in_changes_between_members_as_percent_of_their_mean_size": 4.0}, "PBEsol against r²SCAN+rVV10": {"on_each_member's_sign": {"agree": 2, "disagree": 0}, "on_each_pair's_order": {"agree": 1, "disagree": 0}, "mean_difference": 32.5, "mean_absolute_difference_as_percent_of_the_mean_size": 4.2, "mean_absolute_difference_in_changes_between_members_as_percent_of_their_mean_size": 12.0}, "LDA against r²SCAN+rVV10": {"on_each_member's_sign": {"agree": 2, "disagree": 0}, "on_each_pair's_order": {"agree": 1, "disagree": 0}, "mean_difference": -46.2, "mean_absolute_difference_as_percent_of_the_mean_size": 5.9, "mean_absolute_difference_in_changes_between_members_as_percent_of_their_mean_size": 2.1}, "one-shot HSE06 against r²SCAN+rVV10": {"on_each_member's_sign": {"agree": 2, "disagree": 0}, "on_each_pair's_order": {"agree": 1, "disagree": 0}, "mean_difference": -51.4, "mean_absolute_difference_as_percent_of_the_mean_size": 6.6, "mean_absolute_difference_in_changes_between_members_as_percent_of_their_mean_size": 12.0}}}, {"quantity": "the film's gap, in eV", "methods_and_checks": ["Single points, in VASP unless another code is named, on r²SCAN+rVV10 structures that the learned potential PET-MAD searched, at 0 K with static nuclei. One-shot HSE06 is HSE06's energy and levels on r²SCAN+rVV10's orbitals, without self-consistency. The crystals' ionisation energies in HSE06, one-shot or self-consistent, against 9 from photoemission on oxides and GaN: 7% off on average (our mark is 10%), and 3 are too large in size; the changes between them are 71% off (mark 50%), and 24 of 27 go the right way. This missed our marks. A search with twice the effort, from another seed, found a lower form, by over 0.02 J/m², in 3 of 34 films with an ending or moved ions that keep their phase. The largest gain was 0.09 J/m², or 8% of their mean surface energy. The records give the forms so found, but a film with no such start may have missed as much. With hydrogen on the faces, the levels depend on which of several nearly tied arrangements is lowest. In 33 of our first 94 watered films with several forms, those within 0.1 eV of each other differed by over 0.5 eV in the vacuum's step, and by up to 1.9 eV, or 30% of an ionisation energy. One-shot gaps are wider than self-consistent ones by 10% in TiO2, 32% in CeO2, and within 5% of them in our other compounds that had both."], "members": [{"member": "n = 3", "note": "It has left its phase, as it was cut. DFT relaxed no start in that phase.", "r²SCAN+rVV10": 2.93, "one-shot HSE06": 3.63}, {"member": "n = 5", "note": "It has left its phase, as it was cut. DFT relaxed no start in that phase.", "r²SCAN+rVV10": 4.21, "one-shot HSE06": 5.36}], "agreement": {"margin": 0.05, "one-shot HSE06 against r²SCAN+rVV10": {"on_each_member's_sign": {"agree": 2, "disagree": 0}, "on_each_pair's_order": {"agree": 1, "disagree": 0}, "mean_difference": 0.925, "mean_absolute_difference_as_percent_of_the_mean_size": 25.9, "mean_absolute_difference_in_changes_between_members_as_percent_of_their_mean_size": 35.2}}}, {"quantity": "the energy of the change from the bare film, against free HF at 0 K, in eV for each (HF taken up)", "methods_and_checks": ["Single points, in VASP unless another code is named, on r²SCAN+rVV10 structures that the learned potential PET-MAD searched, at 0 K with static nuclei. One-shot HSE06 is HSE06's energy and levels on r²SCAN+rVV10's orbitals, without self-consistency. It hasn't been checked against measurements. A search with twice the effort, from another seed, found a lower form, by over 0.02 J/m², in 3 of 34 films with an ending or moved ions that keep their phase. The largest gain was 0.09 J/m², or 8% of their mean surface energy. The records give the forms so found, but a film with no such start may have missed as much."], "members": [{"member": "n = 3", "note": "It has left its phase, as it was cut. DFT relaxed no start in that phase.", "r²SCAN+rVV10": -2.452, "r²SCAN": -2.419, "PBEsol": -2.25, "LDA": -2.553, "one-shot HSE06": -2.394}, {"member": "n = 5", "note": "It has left its phase, as it was cut. DFT relaxed no start in that phase.", "r²SCAN+rVV10": -2.312, "r²SCAN": -2.258, "PBEsol": -2.09, "LDA": -2.39, "one-shot HSE06": -2.176}], "agreement": {"margin": 0.03, "all methods": {"on_each_member's_sign": {"agree": 2, "disagree": 0}, "on_each_pair's_order": {"agree": 1, "disagree": 0}}, "r²SCAN against r²SCAN+rVV10": {"on_each_member's_sign": {"agree": 2, "disagree": 0}, "on_each_pair's_order": {"agree": 1, "disagree": 0}, "mean_difference": 0.0435, "mean_absolute_difference_as_percent_of_the_mean_size": 1.8, "mean_absolute_difference_in_changes_between_members_as_percent_of_their_mean_size": 15.0}, "PBEsol against r²SCAN+rVV10": {"on_each_member's_sign": {"agree": 2, "disagree": 0}, "on_each_pair's_order": {"agree": 1, "disagree": 0}, "mean_difference": 0.212, "mean_absolute_difference_as_percent_of_the_mean_size": 8.9, "mean_absolute_difference_in_changes_between_members_as_percent_of_their_mean_size": 14.3}, "LDA against r²SCAN+rVV10": {"on_each_member's_sign": {"agree": 2, "disagree": 0}, "on_each_pair's_order": {"agree": 1, "disagree": 0}, "mean_difference": -0.0895, "mean_absolute_difference_as_percent_of_the_mean_size": 3.8, "mean_absolute_difference_in_changes_between_members_as_percent_of_their_mean_size": 16.4}, "one-shot HSE06 against r²SCAN+rVV10": {"on_each_member's_sign": {"agree": 2, "disagree": 0}, "on_each_pair's_order": {"agree": 1, "disagree": 0}, "mean_difference": 0.097, "mean_absolute_difference_as_percent_of_the_mean_size": 4.1, "mean_absolute_difference_in_changes_between_members_as_percent_of_their_mean_size": 55.7}}}]}